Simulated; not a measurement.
{"material": "amorphous SiO₂/largely crystalline HfO₂ with an oxide layer of 75% Dy and 25% Sm", "family": "dipole layers between amorphous silica and largely crystalline hafnia", "design": {"dopant": "Dy", "codopant": "Sm", "share": 25}, "added_cations_1e14_per_cm2": {"Dy": 5.44, "Sm": 1.81}, "method": "Learned potentials made this structure. NEP89 quenched the two films, and PET-MAD relaxed them, and then, with every mass set to 25 u, melted the middle of the stack at 5000 K, held it at 3200 K for 4.5 ps, cooled it to 1400 K in 9 ps and then to 100 K, and relaxed it. r²SCAN in our DFT code at 500 eV (PAW, Γ point, dipole correction) then relaxed it for up to 12 steps, towards 0.12 eV/Å. Atoms tagged 0 stayed where the potentials put them, and those tagged 2 moved as one body. The undoped stacks' and crystalline oxides' values were calculated beforehand in our DFT code, with the same PAW files. A threshold shift is the vacuum step of a blank, which is the same stack with a layer of HfO₂, less this stack's. The learned potential is poor for open 4f shells, so it melted Y in place of Dy, and only the DFT relaxation tells the two apart. There Dy is trivalent, with its 4f electrons held in the core, so their levels are left out of the gap. The learned potential is poor for open 4f shells, so it melted Y in place of Sm, and only the DFT relaxation tells the two apart. There Sm is trivalent, with its 4f electrons held in the core, so their levels are left out of the gap.", "check_against_measurements": "This method missed its check: for six elements, differences between mean shifts were 0.32 V off, where 0.25 was allowed and predicting no change gives 0.44. That supports a large change's direction, and not its size. The other quantities are unchecked. Measured with Dy alone, in other stacks: about −0.25 V from a 1 nm cap, of which an unknown share reached the interface (Van Elshocht et al., Journal of Vacuum Science and Technology B 27, 209, 2009). No measured shift was compared for Sm.", "limits": "There is no silicon channel, gate metal or fixed charge, and the layer was put at the interface by hand. The potentials have no explicit long-range electrostatics. PET-MAD's energies favour large dipoles more than r²SCAN's do, so it probably exaggerates differences between layers. The slab's free faces can set its gap. The melt's height is fixed by an assumed volume for each oxide, which the added thickness mostly repeats.", "note": "This is one small glass. Its step scatters from glass to glass by 0.6 to 1.2 V, depending on the layer, so only the mean of many is a prediction. A state's shares are as our DFT code divides it among the atoms, and another division would give other shares.", "caution": "Some of these results are doubtful; see the notes after them.", "zero_of_the_shifts": "The blank only adds HfO₂ to HfO₂, which should shift nothing, yet its vacuum step lies 0.26 ± 0.05 V from that of the stack with no layer, for an unknown cause. So the zero of these shifts is unsure by about that much, and those from the blank were mostly more negative than the measured ones.", "threshold_shift_of_all_cells_V": {"mean": -0.396, "standard_error": 0.062, "cells": 128, "mean_from_the_stack_with_no_layer": -0.131}, "r2SCAN": {"vacuum_step_hafnia_less_silica_eV": -1.342, "slab_gap_eV": 3.892, "highest_filled_state_shares": {"O": 0.94, "Si": 0.01, "Hf": 0.01, "Sm": 0.02, "Dy": 0.02}, "lowest_empty_state_shares": {"O": 0.39, "Si": 0.0, "Hf": 0.61, "Sm": 0.0, "Dy": 0.0}, "threshold_shift_V": -0.024, "largest_force_left_eV_per_angstrom": 0.591, "dopants": {"Dy": {"effective_coordination_number": 5.18, "oxygen_bond_angstrom": 2.243, "share_of_its_oxygens_on_Si": 0.5, "share_of_its_oxygens_on_Hf": 0.45}, "Sm": {"effective_coordination_number": 6.53, "oxygen_bond_angstrom": 2.399, "share_of_its_oxygens_on_Si": 0.46, "share_of_its_oxygens_on_Hf": 0.62}}, "Si_O_Si_bridges": 40, "oxygens_on_one_Si": 16, "O_O_bonds": 0}, "structure_from_the_learned_potentials": {"cell_angstrom": [10.5, 10.5, 29.0], "elements": "O O O O O Si Si O Si Si Si Si O O O O O O Si O O O Si O Si Si O Si Si O O O O O O Si O O O O Si O O O O Si Si Si O O O Si Si Si O O O O O O O Si O O O Si O O Si Si O O Hf O O O Hf Hf O O O O Hf O O Hf O O Hf O Hf O O O Hf O O O O O Hf Hf O O O O O O O Hf O O O O O O O Hf Hf Hf Hf O O O O O Hf O O Hf Hf O O Hf Hf O O Hf Hf O Hf Hf O O O O Sm Sm O O Dy O Dy O O Dy Dy O O O O Dy Dy O", "tags": "00011101110100101100001110110011101000110001010010101100001001111000111112211211212111211122221112222112222221121112112221112222221211211211122111111111111111111111", "positions_angstrom": [[0.65, 7.372, 8.595], [7.923, 1.244, 8.823], [8.606, 9.774, 5.81], [4.654, 9.935, 11.89], [1.997, 0.38, 11.628], [7.216, 7.359, 9.875], [7.054, 9.508, 6.253], [5.856, 8.285, 10.044], [7.884, 2.874, 9.187], [4.965, 3.25, 10.453], [3.577, 5.791, 7.185], [3.835, 2.664, 15.209], [9.646, 9.429, 8.118], [1.666, 3.479, 5.258], [8.706, 8.054, 10.061], [0.365, 2.667, 7.356], [8.054, 7.35, 13.415], [3.875, 7.484, 11.672], [6.63, 6.561, 6.988], [2.725, 1.775, 6.88], [2.504, 6.864, 6.586], [7.392, 6.573, 8.433], [1.07, 5.145, 12.062], [7.986, 4.594, 12.762], [9.024, 3.503, 12.064], [6.426, 0.661, 8.561], [5.64, 0.517, 9.914], [7.211, 6.099, 12.68], [10.016, 9.482, 6.55], [9.395, 3.806, 5.486], [8.822, 3.266, 10.465], [7.114, 6.294, 11.079], [2.18, 5.132, 13.186], [0.58, 0.2, 6.367], [5.897, 6.004, 13.572], [1.262, 1.297, 7.37], [8.175, 3.65, 7.799], [7.003, 2.709, 5.559], [6.954, 0.457, 12.394], [3.628, 3.016, 9.506], [0.353, 3.848, 6.21], [1.536, 0.612, 8.798], [5.041, 6.431, 7.277], [5.067, 2.203, 11.688], [3.737, 4.37, 6.44], [4.393, 8.663, 10.775], [5.783, 1.675, 5.868], [3.136, 2.977, 5.874], [0.072, 3.864, 12.431], [4.432, 2.27, 5.141], [2.646, 1.881, 14.414], [7.929, 3.869, 6.212], [3.062, 4.528, 9.909], [1.868, 10.216, 10.169], [6.676, 9.743, 7.826], [6.801, 7.912, 6.083], [5.627, 1.62, 7.503], [6.175, 0.134, 5.427], [4.413, 4.75, 10.88], [0.434, 5.36, 6.826], [0.163, 8.031, 6.133], [10.113, 8.439, 9.304], [0.524, 9.211, 10.417], [6.378, 3.288, 9.675], [3.217, 9.306, 9.814], [0.928, 6.899, 7.039], [2.892, 5.455, 8.617], [7.207, 5.324, 6.101], [5.658, 0.69, 11.524], [9.479, 4.036, 16.625], [1.657, 4.641, 10.63], [10.324, 2.867, 15.95], [8.471, 2.96, 19.748], [1.526, 0.025, 21.846], [10.271, 8.13, 23.856], [7.103, 9.454, 19.401], [0.678, 9.287, 16.147], [3.274, 1.442, 22.329], [8.339, 6.945, 18.187], [9.958, 8.029, 15.236], [6.775, 0.072, 23.8], [8.46, 1.622, 18.287], [10.272, 6.69, 22.332], [3.958, 2.121, 16.754], [4.753, 9.182, 14.457], [4.568, 8.647, 16.385], [5.022, 7.805, 22.042], [1.372, 0.755, 17.874], [10.182, 0.589, 18.75], [4.965, 7.55, 18.256], [5.023, 9.278, 23.431], [8.534, 5.276, 21.846], [3.273, 0.072, 23.802], [8.52, 7.802, 22.044], [3.774, 5.366, 16.994], [6.762, 8.545, 16.096], [3.577, 6.994, 15.899], [6.769, 8.131, 23.859], [5.023, 2.556, 22.039], [6.774, 5.321, 23.801], [5.023, 4.028, 23.429], [0.279, 6.047, 18.21], [7.013, 4.374, 19.543], [10.276, 5.321, 23.806], [3.273, 5.323, 23.804], [3.274, 8.132, 23.856], [8.534, 0.025, 21.846], [1.525, 5.275, 21.847], [10.275, 0.07, 23.804], [6.411, 6.007, 18.537], [7.381, 0.651, 15.278], [8.523, 2.553, 22.044], [6.69, 2.014, 20.267], [0.609, 10.469, 14.501], [10.374, 6.856, 20.136], [1.522, 7.803, 22.045], [10.206, 9.441, 19.9], [1.655, 8.455, 19.904], [3.272, 6.692, 22.331], [6.771, 6.692, 22.332], [1.523, 9.278, 23.431], [4.651, 4.811, 18.784], [6.691, 7.15, 20.289], [9.571, 4.13, 18.312], [5.028, 0.029, 21.846], [10.275, 2.881, 23.853], [8.524, 9.276, 23.431], [6.771, 2.882, 23.855], [1.526, 2.553, 22.042], [1.526, 4.027, 23.431], [8.528, 8.155, 19.822], [3.275, 2.881, 23.856], [3.167, 9.748, 19.569], [5.184, 3.398, 20.09], [6.772, 1.443, 22.33], [6.01, 5.773, 16.661], [9.543, 9.892, 17.215], [8.526, 4.027, 23.43], [5.026, 8.793, 19.766], [5.088, 10.119, 17.91], [3.359, 0.794, 18.065], [10.274, 1.44, 22.329], [5.024, 5.278, 21.845], [1.095, 7.945, 17.99], [8.915, 2.227, 13.044], [2.001, 8.257, 13.794], [3.679, 6.556, 13.595], [8.038, 6.674, 15.738], [2.853, 9.74, 16.408], [10.167, 1.928, 20.258], [7.238, 2.636, 14.466], [0.158, 6.446, 11.958], [0.018, 8.209, 13.077], [3.554, 4.261, 15.414], [3.274, 7.338, 20.298], [7.321, 10.415, 17.284], [0.494, 2.128, 14.096], [10.031, 5.585, 16.367], [8.01, 4.134, 15.954], [2.002, 5.281, 17.921], [3.814, 2.034, 19.684], [6.83, 9.476, 14.004], [2.904, 10.211, 13.6], [5.192, 2.423, 14.429]]}, "structure_after_r2SCAN": {"cell_angstrom": [10.5, 10.5, 29.0], "elements": "O O O O O Si Si O Si Si Si Si O O O O O O Si O O O Si O Si Si O Si Si O O O O O O Si O O O O Si O O O O Si Si Si O O O Si Si Si O O O O O O O Si O O O Si O O Si Si O O Hf O O O Hf Hf O O O O Hf O O Hf O O Hf O Hf O O O Hf O O O O O Hf Hf O O O O O O O Hf O O O O O O O Hf Hf Hf Hf O O O O O Hf O O Hf Hf O O Hf Hf O O Hf Hf O Hf Hf O O O O Sm Sm O O Dy O Dy O O Dy Dy O O O O Dy Dy O", "tags": "00011101110100101100001110110011101000110001010010101100001001111000111112211211212111211122221112222112222221121112112221112222221211211211122111111111111111111111", "positions_angstrom": [[0.65, 7.372, 8.595], [7.923, 1.244, 8.823], [8.606, 9.774, 5.81], [4.632, 9.844, 11.82], [1.951, 0.325, 11.655], [7.229, 7.357, 9.841], [7.054, 9.508, 6.253], [5.892, 8.301, 10.026], [7.969, 2.854, 9.176], [5.096, 3.231, 10.503], [3.577, 5.791, 7.185], [3.998, 1.859, 14.972], [9.646, 9.429, 8.118], [1.666, 3.479, 5.258], [8.718, 8.03, 10.065], [0.365, 2.667, 7.356], [8.294, 7.239, 13.051], [3.786, 7.405, 11.421], [6.63, 6.561, 6.988], [2.725, 1.775, 6.88], [2.504, 6.864, 6.586], [7.392, 6.573, 8.433], [1.213, 4.743, 12.006], [8.308, 4.507, 12.561], [9.19, 3.287, 11.939], [6.426, 0.661, 8.561], [5.602, 0.56, 9.903], [7.478, 5.926, 12.448], [10.016, 9.482, 6.55], [9.395, 3.806, 5.486], [9.052, 3.183, 10.325], [7.084, 6.176, 10.923], [2.327, 4.729, 13.112], [0.58, 0.2, 6.367], [6.277, 5.782, 13.475], [1.262, 1.297, 7.37], [8.175, 3.65, 7.799], [7.003, 2.709, 5.559], [6.985, 0.22, 12.273], [3.871, 2.992, 9.427], [0.353, 3.848, 6.21], [1.536, 0.612, 8.798], [5.041, 6.431, 7.277], [5.218, 2.192, 11.77], [3.737, 4.37, 6.44], [4.368, 8.637, 10.651], [5.783, 1.675, 5.868], [3.136, 2.977, 5.874], [0.244, 3.449, 12.352], [4.432, 2.27, 5.141], [2.63, 1.354, 14.308], [7.929, 3.869, 6.212], [3.161, 4.435, 9.839], [1.856, 10.215, 10.168], [6.676, 9.743, 7.826], [6.801, 7.912, 6.083], [5.627, 1.62, 7.503], [6.175, 0.134, 5.427], [4.439, 4.698, 10.934], [0.434, 5.36, 6.826], [0.163, 8.031, 6.133], [10.114, 8.432, 9.293], [0.539, 9.172, 10.405], [6.536, 3.326, 9.808], [3.214, 9.355, 9.728], [0.928, 6.899, 7.039], [2.892, 5.455, 8.617], [7.207, 5.324, 6.101], [5.642, 0.606, 11.526], [9.636, 3.244, 16.213], [1.759, 4.276, 10.541], [10.501, 2.093, 15.561], [8.763, 2.257, 19.354], [1.828, -0.712, 21.43], [10.573, 7.393, 23.44], [7.384, 8.73, 19.068], [0.934, 8.577, 15.875], [3.576, 0.705, 21.913], [8.553, 6.185, 17.766], [10.193, 7.342, 14.994], [7.077, -0.665, 23.384], [8.751, 0.897, 17.933], [10.574, 5.953, 21.916], [4.007, 1.653, 16.609], [4.905, 8.36, 14.109], [4.835, 7.932, 16.092], [5.324, 7.068, 21.626], [1.567, -0.196, 17.515], [10.406, -0.213, 18.459], [5.316, 6.915, 17.929], [5.325, 8.541, 23.015], [8.836, 4.539, 21.43], [3.575, -0.664, 23.386], [8.822, 7.065, 21.628], [4.092, 4.504, 16.536], [6.926, 7.971, 15.745], [3.836, 6.257, 15.674], [7.071, 7.394, 23.442], [5.325, 1.819, 21.623], [7.076, 4.584, 23.385], [5.325, 3.291, 23.013], [0.549, 5.262, 17.692], [7.259, 3.629, 19.166], [10.578, 4.584, 23.39], [3.575, 4.586, 23.388], [3.576, 7.395, 23.44], [8.836, -0.712, 21.43], [1.827, 4.538, 21.431], [10.577, -0.667, 23.388], [6.639, 5.277, 18.194], [7.729, 0.008, 14.961], [8.826, 1.816, 21.628], [6.967, 1.269, 19.851], [0.696, 9.844, 14.28], [10.674, 6.064, 19.664], [1.824, 7.066, 21.629], [10.527, 8.648, 19.615], [1.942, 7.645, 19.488], [3.574, 5.956, 21.915], [7.073, 5.955, 21.916], [1.826, 8.541, 23.015], [4.891, 4.07, 18.391], [7.011, 6.41, 19.902], [9.803, 3.4, 17.904], [5.33, -0.708, 21.43], [10.577, 2.144, 23.437], [8.826, 8.54, 23.015], [7.074, 2.145, 23.439], [1.828, 1.816, 21.626], [1.828, 3.29, 23.015], [8.83, 7.398, 19.368], [3.578, 2.144, 23.439], [3.438, 8.976, 19.192], [5.45, 2.636, 19.686], [7.074, 0.706, 21.914], [6.222, 5.088, 16.315], [9.693, 9.008, 17.038], [8.829, 3.29, 23.014], [5.336, 8.109, 19.454], [5.334, 9.502, 17.573], [3.565, 0.06, 17.753], [10.577, 0.703, 21.913], [5.326, 4.541, 21.429], [1.408, 7.176, 17.556], [8.902, 1.952, 12.769], [2.147, 7.784, 13.802], [3.937, 6.176, 13.276], [8.206, 6.0, 15.35], [3.186, 9.172, 16.018], [10.471, 1.221, 19.862], [7.205, 1.857, 14.163], [0.302, 6.037, 11.843], [0.191, 7.833, 12.912], [4.32, 3.468, 14.845], [3.57, 6.554, 19.894], [7.563, 9.75, 16.983], [0.594, 1.434, 13.632], [10.194, 4.789, 15.914], [8.126, 3.281, 15.634], [2.24, 4.453, 17.348], [4.032, 1.245, 19.419], [6.924, 8.956, 13.687], [3.138, 9.718, 13.635], [5.149, 0.916, 14.307]]}, "notes_on_the_results": {"known_limit": "Where our DFT code holds a lanthanide's 4f shell in the core, it uses pslibrary's PAW files with an added f projector. That projector was set by agreement with VASP, so a repeat in VASP isn't wholly independent. "}, "run_times": ["melt and quench of 2 cells with the learned potential PET-MAD, 64 runs (164 atoms): 2,102 to 5,793 s each on 4 vCPUs (AMD EPYC, Intel Xeon).", "r²SCAN relaxation in our DFT code, 128 runs (164 atoms): 162 to 1,256 s each on 16 vCPUs (AMD EPYC, Intel Xeon).", "HSE06 single point in our DFT code, 4 runs (164 atoms): 432 to 1,277 s each on 16 vCPUs (AMD EPYC, Intel Xeon)."]}